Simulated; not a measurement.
{"series": "A molecule breaks one of a surface atom's bonds (the etchant: HF; the surface: Ge(111), with one H on each top Ge atom; the site: 1; the bond: to *Ge (a back bond); the atom's end groups: H₂Cl; the atom's bonds to the solid: 1; the added atom: Ge)", "what_changes": "the proton's relay", "about": "These values are gathered from the members' own records, and the series may have further members that aren't given here. A pair of members is compared in the methods that have both. The methods disagree on it if two put it in opposite orders, each by more than any stated margin, and it's otherwise too close to tell if one is within that margin. Signs are counted likewise. A percentage is null where the mean size is within the margin. Agreement between methods doesn't show that they're right.", "quantities": [{"quantity": "the barrier from the lowest earlier minimum on the surface to the saddle, in eV", "methods_and_checks": ["Plane-wave PAW DFT on slabs in VASP 6.6.1, with no zero-point terms. A learned potential proposed the structures, r²SCAN+rVV10 converged them, and any other method is a single point on those. Where 17 saddles from the same search were set against experiments, mostly for small molecules on silicon and metals, r²SCAN+rVV10's energy from the gas was off by 0.38 eV on average (70% of their mean size), and too low in 16. Against seven measured activation energies of eliminations from silanes, halodisilanes and germanes in the gas, r²SCAN+rVV10 with zero-point terms was off by 0.18 eV on average (8%), and missed our mark on the changes between like reactions (0.28 eV off, or about 100% of their mean size). On those molecules ωB97M-V (7%) and CCSD(T) (5%) met our marks. The highest step of one atom's removal didn't predict the measured activation energies of eight whole etches of Si and SiO₂, and missed our mark. Three of those, all by halogens or their atoms, had a stage for which no path to a stable product was found, and the other five were off by 0.8 eV on average (about 80%). These checks, and any counts of repeated searches, are from calculations in our DFT code, another code. The quickest 26 of 28 steps that were searched afresh in both codes had the same sort of outcome, though in one a search found only a part of the path. Their r²SCAN+rVV10 barriers and other energies differed by a mean 0.018 eV (under 2%), and by at most 0.05 eV but for two reaction energies (0.13 and 0.28 eV), whose searches probably found different products. The other 2 weren't compared. RPBE has no dispersion term, so can put a state that dispersion binds, as it does a large adsorbed molecule, far too high. The methods' agreement is therefore also counted without it. A value “on a cluster” is a hybrid's on the slab, corrected to the named method on a cluster that is cut from it, and so isn't independent of that hybrid's."], "members": [{"member": "H₂O", "note": "Its own record lists a doubt.", "r²SCAN+rVV10": 1.54, "HSE06-D3(BJ)": 1.66, "rev-vdW-DF2": 1.44, "RPBE": 1.55, "ωB97M-V on a cluster": 1.63}, {"member": "none", "r²SCAN+rVV10": 1.9, "CCSD(T) on a cluster": 2.26, "HSE06-D3(BJ)": 2.07, "rev-vdW-DF2": 1.81, "RPBE": 1.81, "ωB97M-V on a cluster": 2.12}], "agreement": {"margin": 0.03, "all methods but RPBE and ωB97M-V on a cluster and CCSD(T) on a cluster": {"on_each_member's_sign": {"agree": 2, "disagree": 0}, "on_each_pair's_order": {"agree": 1, "disagree": 0}}, "all methods": {"on_each_member's_sign": {"agree": 2, "disagree": 0}, "on_each_pair's_order": {"agree": 1, "disagree": 0}}, "HSE06-D3(BJ) against r²SCAN+rVV10": {"on_each_member's_sign": {"agree": 2, "disagree": 0}, "on_each_pair's_order": {"agree": 1, "disagree": 0}, "mean_difference": 0.145, "mean_absolute_difference_as_percent_of_the_mean_size": 8.4, "mean_absolute_difference_in_changes_between_members_as_percent_of_their_mean_size": 13.9}, "rev-vdW-DF2 against r²SCAN+rVV10": {"on_each_member's_sign": {"agree": 2, "disagree": 0}, "on_each_pair's_order": {"agree": 1, "disagree": 0}, "mean_difference": -0.095, "mean_absolute_difference_as_percent_of_the_mean_size": 5.5, "mean_absolute_difference_in_changes_between_members_as_percent_of_their_mean_size": 2.8}, "RPBE against r²SCAN+rVV10": {"on_each_member's_sign": {"agree": 2, "disagree": 0}, "on_each_pair's_order": {"agree": 1, "disagree": 0}, "mean_difference": -0.04, "mean_absolute_difference_as_percent_of_the_mean_size": 2.9, "mean_absolute_difference_in_changes_between_members_as_percent_of_their_mean_size": 27.8}, "ωB97M-V on a cluster against r²SCAN+rVV10": {"on_each_member's_sign": {"agree": 2, "disagree": 0}, "on_each_pair's_order": {"agree": 1, "disagree": 0}, "mean_difference": 0.155, "mean_absolute_difference_as_percent_of_the_mean_size": 9.0, "mean_absolute_difference_in_changes_between_members_as_percent_of_their_mean_size": 36.1}}}, {"quantity": "the largest rise on the whole way from the reactants to the products, any desorption included, in eV", "methods_and_checks": ["Plane-wave PAW DFT on slabs in VASP 6.6.1, with no zero-point terms. A learned potential proposed the structures, r²SCAN+rVV10 converged them, and any other method is a single point on those. Where 17 saddles from the same search were set against experiments, mostly for small molecules on silicon and metals, r²SCAN+rVV10's energy from the gas was off by 0.38 eV on average (70% of their mean size), and too low in 16. Against seven measured activation energies of eliminations from silanes, halodisilanes and germanes in the gas, r²SCAN+rVV10 with zero-point terms was off by 0.18 eV on average (8%), and missed our mark on the changes between like reactions (0.28 eV off, or about 100% of their mean size). On those molecules ωB97M-V (7%) and CCSD(T) (5%) met our marks. The highest step of one atom's removal didn't predict the measured activation energies of eight whole etches of Si and SiO₂, and missed our mark. Three of those, all by halogens or their atoms, had a stage for which no path to a stable product was found, and the other five were off by 0.8 eV on average (about 80%). These checks, and any counts of repeated searches, are from calculations in our DFT code, another code. The quickest 26 of 28 steps that were searched afresh in both codes had the same sort of outcome, though in one a search found only a part of the path. Their r²SCAN+rVV10 barriers and other energies differed by a mean 0.018 eV (under 2%), and by at most 0.05 eV but for two reaction energies (0.13 and 0.28 eV), whose searches probably found different products. The other 2 weren't compared. RPBE has no dispersion term, so can put a state that dispersion binds, as it does a large adsorbed molecule, far too high. The methods' agreement is therefore also counted without it. A value “on a cluster” is a hybrid's on the slab, corrected to the named method on a cluster that is cut from it, and so isn't independent of that hybrid's."], "members": [{"member": "H₂O", "note": "Its own record lists a doubt.", "r²SCAN+rVV10": 1.54, "HSE06-D3(BJ)": 1.66, "rev-vdW-DF2": 1.44, "RPBE": 1.55, "ωB97M-V on a cluster": 1.63}, {"member": "none", "r²SCAN+rVV10": 1.9, "CCSD(T) on a cluster": 2.26, "HSE06-D3(BJ)": 2.07, "rev-vdW-DF2": 1.81, "RPBE": 1.81, "ωB97M-V on a cluster": 2.12}], "agreement": {"margin": 0.03, "all methods but RPBE and ωB97M-V on a cluster and CCSD(T) on a cluster": {"on_each_member's_sign": {"agree": 2, "disagree": 0}, "on_each_pair's_order": {"agree": 1, "disagree": 0}}, "all methods": {"on_each_member's_sign": {"agree": 2, "disagree": 0}, "on_each_pair's_order": {"agree": 1, "disagree": 0}}, "HSE06-D3(BJ) against r²SCAN+rVV10": {"on_each_member's_sign": {"agree": 2, "disagree": 0}, "on_each_pair's_order": {"agree": 1, "disagree": 0}, "mean_difference": 0.145, "mean_absolute_difference_as_percent_of_the_mean_size": 8.4, "mean_absolute_difference_in_changes_between_members_as_percent_of_their_mean_size": 13.9}, "rev-vdW-DF2 against r²SCAN+rVV10": {"on_each_member's_sign": {"agree": 2, "disagree": 0}, "on_each_pair's_order": {"agree": 1, "disagree": 0}, "mean_difference": -0.095, "mean_absolute_difference_as_percent_of_the_mean_size": 5.5, "mean_absolute_difference_in_changes_between_members_as_percent_of_their_mean_size": 2.8}, "RPBE against r²SCAN+rVV10": {"on_each_member's_sign": {"agree": 2, "disagree": 0}, "on_each_pair's_order": {"agree": 1, "disagree": 0}, "mean_difference": -0.04, "mean_absolute_difference_as_percent_of_the_mean_size": 2.9, "mean_absolute_difference_in_changes_between_members_as_percent_of_their_mean_size": 27.8}, "ωB97M-V on a cluster against r²SCAN+rVV10": {"on_each_member's_sign": {"agree": 2, "disagree": 0}, "on_each_pair's_order": {"agree": 1, "disagree": 0}, "mean_difference": 0.155, "mean_absolute_difference_as_percent_of_the_mean_size": 9.0, "mean_absolute_difference_in_changes_between_members_as_percent_of_their_mean_size": 36.1}}}, {"quantity": "the saddle's energy from the gas, in eV", "methods_and_checks": ["Plane-wave PAW DFT on slabs in VASP 6.6.1, with no zero-point terms. A learned potential proposed the structures, r²SCAN+rVV10 converged them, and any other method is a single point on those. Where 17 saddles from the same search were set against experiments, mostly for small molecules on silicon and metals, r²SCAN+rVV10's energy from the gas was off by 0.38 eV on average (70% of their mean size), and too low in 16. Against seven measured activation energies of eliminations from silanes, halodisilanes and germanes in the gas, r²SCAN+rVV10 with zero-point terms was off by 0.18 eV on average (8%), and missed our mark on the changes between like reactions (0.28 eV off, or about 100% of their mean size). On those molecules ωB97M-V (7%) and CCSD(T) (5%) met our marks. The highest step of one atom's removal didn't predict the measured activation energies of eight whole etches of Si and SiO₂, and missed our mark. Three of those, all by halogens or their atoms, had a stage for which no path to a stable product was found, and the other five were off by 0.8 eV on average (about 80%). These checks, and any counts of repeated searches, are from calculations in our DFT code, another code. The quickest 26 of 28 steps that were searched afresh in both codes had the same sort of outcome, though in one a search found only a part of the path. Their r²SCAN+rVV10 barriers and other energies differed by a mean 0.018 eV (under 2%), and by at most 0.05 eV but for two reaction energies (0.13 and 0.28 eV), whose searches probably found different products. The other 2 weren't compared. RPBE has no dispersion term, so can put a state that dispersion binds, as it does a large adsorbed molecule, far too high. The methods' agreement is therefore also counted without it. A value “on a cluster” is a hybrid's on the slab, corrected to the named method on a cluster that is cut from it, and so isn't independent of that hybrid's."], "members": [{"member": "H₂O", "note": "Its own record lists a doubt.", "r²SCAN+rVV10": 0.71, "HSE06-D3(BJ)": 0.9, "rev-vdW-DF2": 0.66, "RPBE": 1.17, "ωB97M-V on a cluster": 0.93}, {"member": "none", "r²SCAN+rVV10": 1.58, "CCSD(T) on a cluster": 2.02, "HSE06-D3(BJ)": 1.79, "rev-vdW-DF2": 1.52, "RPBE": 1.71, "ωB97M-V on a cluster": 1.85}], "agreement": {"margin": 0.03, "all methods but RPBE and ωB97M-V on a cluster and CCSD(T) on a cluster": {"on_each_member's_sign": {"agree": 2, "disagree": 0}, "on_each_pair's_order": {"agree": 1, "disagree": 0}}, "all methods": {"on_each_member's_sign": {"agree": 2, "disagree": 0}, "on_each_pair's_order": {"agree": 1, "disagree": 0}}, "HSE06-D3(BJ) against r²SCAN+rVV10": {"on_each_member's_sign": {"agree": 2, "disagree": 0}, "on_each_pair's_order": {"agree": 1, "disagree": 0}, "mean_difference": 0.2, "mean_absolute_difference_as_percent_of_the_mean_size": 17.5, "mean_absolute_difference_in_changes_between_members_as_percent_of_their_mean_size": 2.3}, "rev-vdW-DF2 against r²SCAN+rVV10": {"on_each_member's_sign": {"agree": 2, "disagree": 0}, "on_each_pair's_order": {"agree": 1, "disagree": 0}, "mean_difference": -0.055, "mean_absolute_difference_as_percent_of_the_mean_size": 4.8, "mean_absolute_difference_in_changes_between_members_as_percent_of_their_mean_size": 1.1}, "RPBE against r²SCAN+rVV10": {"on_each_member's_sign": {"agree": 2, "disagree": 0}, "on_each_pair's_order": {"agree": 1, "disagree": 0}, "mean_difference": 0.295, "mean_absolute_difference_as_percent_of_the_mean_size": 25.8, "mean_absolute_difference_in_changes_between_members_as_percent_of_their_mean_size": 37.9}, "ωB97M-V on a cluster against r²SCAN+rVV10": {"on_each_member's_sign": {"agree": 2, "disagree": 0}, "on_each_pair's_order": {"agree": 1, "disagree": 0}, "mean_difference": 0.245, "mean_absolute_difference_as_percent_of_the_mean_size": 21.4, "mean_absolute_difference_in_changes_between_members_as_percent_of_their_mean_size": 5.7}}}, {"quantity": "the adsorption energy, in eV", "methods_and_checks": ["Plane-wave PAW DFT on slabs in VASP 6.6.1, with no zero-point terms. A learned potential proposed the structures, r²SCAN+rVV10 converged them, and any other method is a single point on those. Where 17 saddles from the same search were set against experiments, mostly for small molecules on silicon and metals, r²SCAN+rVV10's energy from the gas was off by 0.38 eV on average (70% of their mean size), and too low in 16. Against seven measured activation energies of eliminations from silanes, halodisilanes and germanes in the gas, r²SCAN+rVV10 with zero-point terms was off by 0.18 eV on average (8%), and missed our mark on the changes between like reactions (0.28 eV off, or about 100% of their mean size). On those molecules ωB97M-V (7%) and CCSD(T) (5%) met our marks. The highest step of one atom's removal didn't predict the measured activation energies of eight whole etches of Si and SiO₂, and missed our mark. Three of those, all by halogens or their atoms, had a stage for which no path to a stable product was found, and the other five were off by 0.8 eV on average (about 80%). These checks, and any counts of repeated searches, are from calculations in our DFT code, another code. The quickest 26 of 28 steps that were searched afresh in both codes had the same sort of outcome, though in one a search found only a part of the path. Their r²SCAN+rVV10 barriers and other energies differed by a mean 0.018 eV (under 2%), and by at most 0.05 eV but for two reaction energies (0.13 and 0.28 eV), whose searches probably found different products. The other 2 weren't compared. RPBE has no dispersion term, so can put a state that dispersion binds, as it does a large adsorbed molecule, far too high. The methods' agreement is therefore also counted without it. A value “on a cluster” is a hybrid's on the slab, corrected to the named method on a cluster that is cut from it, and so isn't independent of that hybrid's."], "members": [{"member": "H₂O", "note": "Its own record lists a doubt.", "r²SCAN+rVV10": -0.83, "HSE06-D3(BJ)": -0.76, "rev-vdW-DF2": -0.78, "RPBE": -0.38, "ωB97M-V on a cluster": -0.71}, {"member": "none", "r²SCAN+rVV10": -0.32, "CCSD(T) on a cluster": -0.23, "HSE06-D3(BJ)": -0.28, "rev-vdW-DF2": -0.29, "RPBE": -0.1, "ωB97M-V on a cluster": -0.27}], "agreement": {"margin": 0.03, "all methods but RPBE and ωB97M-V on a cluster and CCSD(T) on a cluster": {"on_each_member's_sign": {"agree": 2, "disagree": 0}, "on_each_pair's_order": {"agree": 1, "disagree": 0}}, "all methods": {"on_each_member's_sign": {"agree": 2, "disagree": 0}, "on_each_pair's_order": {"agree": 1, "disagree": 0}}, "HSE06-D3(BJ) against r²SCAN+rVV10": {"on_each_member's_sign": {"agree": 2, "disagree": 0}, "on_each_pair's_order": {"agree": 1, "disagree": 0}, "mean_difference": 0.055, "mean_absolute_difference_as_percent_of_the_mean_size": 9.6, "mean_absolute_difference_in_changes_between_members_as_percent_of_their_mean_size": 5.9}, "rev-vdW-DF2 against r²SCAN+rVV10": {"on_each_member's_sign": {"agree": 2, "disagree": 0}, "on_each_pair's_order": {"agree": 1, "disagree": 0}, "mean_difference": 0.04, "mean_absolute_difference_as_percent_of_the_mean_size": 7.0, "mean_absolute_difference_in_changes_between_members_as_percent_of_their_mean_size": 3.9}, "RPBE against r²SCAN+rVV10": {"on_each_member's_sign": {"agree": 2, "disagree": 0}, "on_each_pair's_order": {"agree": 1, "disagree": 0}, "mean_difference": 0.335, "mean_absolute_difference_as_percent_of_the_mean_size": 58.3, "mean_absolute_difference_in_changes_between_members_as_percent_of_their_mean_size": 45.1}, "ωB97M-V on a cluster against r²SCAN+rVV10": {"on_each_member's_sign": {"agree": 2, "disagree": 0}, "on_each_pair's_order": {"agree": 1, "disagree": 0}, "mean_difference": 0.085, "mean_absolute_difference_as_percent_of_the_mean_size": 14.8, "mean_absolute_difference_in_changes_between_members_as_percent_of_their_mean_size": 13.7}}}, {"quantity": "the reaction energy, in eV", "methods_and_checks": ["Plane-wave PAW DFT on slabs in VASP 6.6.1, with no zero-point terms. A learned potential proposed the structures, r²SCAN+rVV10 converged them, and any other method is a single point on those. Where 17 saddles from the same search were set against experiments, mostly for small molecules on silicon and metals, r²SCAN+rVV10's energy from the gas was off by 0.38 eV on average (70% of their mean size), and too low in 16. Against seven measured activation energies of eliminations from silanes, halodisilanes and germanes in the gas, r²SCAN+rVV10 with zero-point terms was off by 0.18 eV on average (8%), and missed our mark on the changes between like reactions (0.28 eV off, or about 100% of their mean size). On those molecules ωB97M-V (7%) and CCSD(T) (5%) met our marks. The highest step of one atom's removal didn't predict the measured activation energies of eight whole etches of Si and SiO₂, and missed our mark. Three of those, all by halogens or their atoms, had a stage for which no path to a stable product was found, and the other five were off by 0.8 eV on average (about 80%). These checks, and any counts of repeated searches, are from calculations in our DFT code, another code. The quickest 26 of 28 steps that were searched afresh in both codes had the same sort of outcome, though in one a search found only a part of the path. Their r²SCAN+rVV10 barriers and other energies differed by a mean 0.018 eV (under 2%), and by at most 0.05 eV but for two reaction energies (0.13 and 0.28 eV), whose searches probably found different products. The other 2 weren't compared. RPBE has no dispersion term, so can put a state that dispersion binds, as it does a large adsorbed molecule, far too high. The methods' agreement is therefore also counted without it. A value “on a cluster” is a hybrid's on the slab, corrected to the named method on a cluster that is cut from it, and so isn't independent of that hybrid's. A relay comes back unchanged, so it can't change this energy. Any differences here only show which forms of the surface and the product each case's search found."], "members": [{"member": "H₂O", "note": "Its own record lists a doubt.", "r²SCAN+rVV10": 0.09, "HSE06-D3(BJ)": 0.35, "rev-vdW-DF2": 0.15, "RPBE": -0.2, "ωB97M-V on a cluster": 0.17}, {"member": "none", "r²SCAN+rVV10": 0.09, "CCSD(T) on a cluster": 0.24, "HSE06-D3(BJ)": 0.36, "rev-vdW-DF2": 0.15, "RPBE": -0.2, "ωB97M-V on a cluster": 0.18}], "agreement": {"margin": 0.03, "all methods but RPBE and ωB97M-V on a cluster and CCSD(T) on a cluster": {"on_each_member's_sign": {"agree": 2, "disagree": 0}, "on_each_pair's_order": {"agree": 0, "disagree": 0, "too_close_to_tell": 1}}, "all methods": {"on_each_member's_sign": {"agree": 0, "disagree": 2}, "on_each_pair's_order": {"agree": 0, "disagree": 0, "too_close_to_tell": 1}}, "HSE06-D3(BJ) against r²SCAN+rVV10": {"on_each_member's_sign": {"agree": 2, "disagree": 0}, "on_each_pair's_order": {"agree": 0, "disagree": 0, "too_close_to_tell": 1}, "mean_difference": 0.265, "mean_absolute_difference_as_percent_of_the_mean_size": 294.4, "mean_absolute_difference_in_changes_between_members_as_percent_of_their_mean_size": null}, "rev-vdW-DF2 against r²SCAN+rVV10": {"on_each_member's_sign": {"agree": 2, "disagree": 0}, "on_each_pair's_order": {"agree": 0, "disagree": 0, "too_close_to_tell": 1}, "mean_difference": 0.06, "mean_absolute_difference_as_percent_of_the_mean_size": 66.7, "mean_absolute_difference_in_changes_between_members_as_percent_of_their_mean_size": null}, "RPBE against r²SCAN+rVV10": {"on_each_member's_sign": {"agree": 0, "disagree": 2}, "on_each_pair's_order": {"agree": 0, "disagree": 0, "too_close_to_tell": 1}, "mean_difference": -0.29, "mean_absolute_difference_as_percent_of_the_mean_size": 322.2, "mean_absolute_difference_in_changes_between_members_as_percent_of_their_mean_size": null}, "ωB97M-V on a cluster against r²SCAN+rVV10": {"on_each_member's_sign": {"agree": 2, "disagree": 0}, "on_each_pair's_order": {"agree": 0, "disagree": 0, "too_close_to_tell": 1}, "mean_difference": 0.085, "mean_absolute_difference_as_percent_of_the_mean_size": 94.4, "mean_absolute_difference_in_changes_between_members_as_percent_of_their_mean_size": null}}}]}